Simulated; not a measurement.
{"formula": "NH4La(C2O4)2", "space_group": "P2_1/c", "property": "band gap", "method": {"name": "HSE06, without phonons or spin–orbit coupling, but for the values that name the coupling", "program": "dft", "known_error": "In our tests on crystals other than halides to which it gave 4 to 6 eV, HSE06 missed 14 measured band gaps by 0.4 eV on average, nearly always too narrow, and 28 edges of absorption by as much, either way."}, "notes": ["Coordinates of k are in the reciprocal axes of the conventional cell."], "values": {"band_gap_eV": 4.87, "gap_type": "indirect, but nearly direct", "valence_top_at": "zone-boundary point k = (0.5, 0.5, 0)", "conduction_bottom_at": "zone-boundary point k = (0.5, 0.5, 0.5)", "least_direct_gap_eV": 4.9, "least_direct_gap_at": "zone-boundary point k = (0.5, 0, 0)", "band_gap_with_spin_orbit_eV": 4.87}, "structure": {"cell": {"a": 5.452, "b": 15.59, "c": 8.844, "beta": 89.61}, "sites": [["N", "4e", 0.0867, 0.1311, 0.318], ["H", "4e", 0.0202, 0.6343, 0.2772], ["H", "4e", 0.0165, 0.6059, 0.0938], ["H", "4e", 0.1446, 0.1919, 0.3475], ["H", "4e", 0.2372, 0.0933, 0.2991], ["La", "4e", 0.4265, 0.5988, 0.6866], ["C", "4e", 0.0943, 0.0297, 0.9623], ["C", "4e", 0.3302, 0.7254, 0.3863], ["C", "4e", 0.4005, 0.5279, 0.0394], ["C", "4e", 0.4323, 0.2374, 0.5435], ["O", "4e", 0.042, 0.0648, 0.8399], ["O", "4e", 0.2383, 0.7342, 0.7785], ["O", "4e", 0.2463, 0.6573, 0.4427], ["O", "4e", 0.241, 0.561, 0.9563], ["O", "4e", 0.2954, 0.0379, 0.0307], ["O", "4e", 0.3445, 0.2238, 0.9317], ["O", "4e", 0.3465, 0.1706, 0.6022], ["O", "4e", 0.4169, 0.5357, 0.1806]], "relaxed_in": "r²SCAN+rVV10", "starting_structure": "a calculated one from the Materials Project"}, "ground_state": {"method": "r²SCAN+rVV10", "program": "dft", "energy_above_hull_meV_per_atom": 50, "band_gap_eV": 3.56, "magnetic_order": "none"}, "notes_on_the_results": {"notes": ["Spin–orbit coupling doesn't change the gap in r²SCAN on this structure, and so is taken not to change HSE06's."]}, "run_times": {"this_property": ["HSE06 single point with band energies (72 atoms, 8 k-points, bands at 4 k-points): 66 s on 32 vCPUs (Intel Xeon).", "r²SCAN single point, 2 runs (72 atoms): 9 s (12 k-points) and 21 s (56 k-points) on 16 vCPUs (AMD EPYC).", "r²SCAN single point with band energies, 2 runs (72 atoms, 12 k-points): 17 s (bands at 26 k-points) and 35 s (bands at 47 k-points) on 16 vCPUs (AMD EPYC).", "r²SCAN+SOC single point with band energies (72 atoms, 12 k-points, with a search for the band edges over many further k-points): 56 s on 16 vCPUs (AMD EPYC).", "Together these used 72 vCPU-minutes.", "Of these, the runs added for a study of the band edges with spin–orbit coupling (methods run: r²SCAN, r²SCAN+SOC) used 37 vCPU-minutes.", "A calculation may also rest on runs that weren't added for it."]}}